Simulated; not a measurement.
{"formula": "Cs2PuI4Cl2", "space_group": "C2/m", "property": "Bader charges", "method": {"name": "r²SCAN+U (U = 1 eV on Pu), with Bader's analysis of the density", "program": "our DFT code", "known_error": "In our tests on over 100 crystals, our DFT code's and VASP's mean charges of an element differed by 0.01 e in the median, and by about 0.3 e at most, in perchlorates, where our DFT code's match a calculation with all the electrons."}, "notes": ["A Bader charge is not an oxidation state: in a salt it's usually smaller, and in an alloy it also counts how the atoms share the space.", "Our own script averages the atoms' charges, and gives any maximum of the density on a bond between two like atoms of a non-metal or metalloid to those atoms.", "The values leave out spin–orbit coupling.", "The remaining notes are on the crystal's structure and ground state.", "r²SCAN+U can choose the wrong magnetic order, or give one to a crystal that really has none."], "caution": "The crystal's structure or ground state is in some doubt; see the notes after the results.", "structure": {"cell": {"a": 13.651, "b": 8.326, "c": 6.934, "beta": 99.04}, "sites": [["Cs", "4i", 0.3394, 0, 0.7019], ["Pu", "2a", 0, 0, 0], ["I", "8j", 0.1006, 0.2532, 0.7894], ["Cl", "4i", 0.1465, 0, 0.286]], "relaxed_in": "r²SCAN+U (U = 1 eV on Pu)", "starting_structure": "a calculated one from the Alexandria database"}, "values": {"mean_charges_e": {"Cs": 0.86, "Pu": 2.02, "I": -0.59, "Cl": -0.68}, "mean_basin_volumes_Å3": {"Cs": 41.5, "Pu": 19.9, "I": 53.0, "Cl": 36.2}}, "ground_state": {"method": "r²SCAN+U", "program": "our DFT code", "energy_above_hull_meV_per_atom": 43, "magnetic_order": "antiferromagnetic"}, "notes_on_the_results": {"notes": ["The remaining notes are on the crystal's structure and ground state.", "The ground state's moments on plutonium are the spins alone, without the orbital moments that spin–orbit coupling brings. The real moments on plutonium, and their order, may be quite different, or they may vanish."]}, "run_times": {"this_property": ["Our DFT code, r²SCAN+U single point with Bader charges (18 atoms, 72 k-points, spin-polarised): 3.3 min on 16 vCPUs (Intel Xeon)."]}}